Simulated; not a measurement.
{"fragment": "AlH3(N(CH3)3)", "formula": "AlC3H12N", "covered_by": "(Cp)*, 6 in the cell, or 3.0 a nm²", "abbreviations": {"Cp": "cyclopentadienyl, C5H5"}, "face": "Al₃Sc(111)", "about": "Part of a network of reactions for the thermal atomic layer deposition of Al3Sc on itself. The slab was cut from the crystal at rev-vdW-DF2's lattice (a = 4.094 Å), and is 7.3 Å thick, with its lowest 50% of atoms held and Al and Sc outermost. In rev-vdW-DF2 it had the lowest surface energy of 9 endings of 5 low-index faces that aren't polar, each in its smallest cell, at chemical potentials midway between those of the film's equilibria with its two neighbouring solids. In rev-vdW-DF2's tests of this slab with Cl, CO and an adatom, a finer k-mesh than the energies' moved an energy of adsorption by up to 0.03 eV (2.3%), a wider cell (where the site was the same) by 0.04 eV (2.8%), and more held layers by 0.11 eV (7.6%), where the percentages are of those energies' mean size.", "method": "Plane-wave PAW DFT in our DFT code. rev-vdW-DF2 made the structures and vibrations, from starts that learned potentials proposed, and r²SCAN+rVV10, optB88-vdW and RPBE are single points on those structures. optB88-vdW is close kin to rev-vdW-DF2, so their agreement shows little. RPBE has no dispersion, so it binds large fragments too weakly, to the slab and to each other. A star marks what is adsorbed. Energies are electronic, with no zero-point energy unless they say so. PET-MAD ran with D3 dispersion. The slab is Al84Sc28, with its lowest 56 atoms held, in a cell of 2.03 nm² by 30 Å, with a dipole correction. Its k-mesh is 2×2 shifted for structures and 2×2 shifted for energies, which are extrapolated from a Gaussian smearing of 0.2 eV. Each energy had a search for lower electronic states. rev-vdW-DF2's also tested for a magnet, and the other methods have spin only where it found one. In a bond or a structure the slab's atoms are marked (s) and the layer's (l), and z is from the slab's highest atom under the layer alone. Atoms count as bonded within 1.22 times the sum of their covalent radii plus 0.1 Å, and hollows of different stacking aren't told apart. Wavenumbers are with the slab held still, so by the reduced mass the stretch of a bond to one of its atoms is too low, by up to about half where that atom is much the lighter. The layer is held still too, so the stretch of a heavy atom's bond to one of its light atoms can be several times too low. The layer's copies are spectators, and whatever the equation names is added to them. Every structure has that same count, which stay whole on the slab but are arranged anew, and its energy is taken against the layer alone, as its own search arranged it, which needn't be the lowest way. What is added can squeeze the spectators into the rest of a small cell, which can cost more than on a wide face at this coverage. Only a metal atom that is added, bare or in a complex, may bond to spectators, and not if one of its ligands is their like. Any other bond to one counts as another species, and so as another step. Whether such a layer would form, or last at a process's temperature, isn't tested here.", "the_layer_alone_in_rev-vdW-DF2": {"copies_by_their_bonds": {"C to 1 Sc (×5)": 6}, "it_rebuilds_the_face": "It moves atoms of the slab by up to about 1.3 Å."}, "known_errors": ["Against 9 binding energies of H, O and small molecules on Ru, Rh and Ir, derived from measurements, the mean absolute error was 0.33 eV (29% of the mean size) in rev-vdW-DF2, 0.49 (43%) in r²SCAN+rVV10, 0.33 (29%) in optB88-vdW and 0.29 (25%) in RPBE. In rev-vdW-DF2, all of them were too strong. RPBE's error is mostly that of NH₃ and two alkanes, which it binds too weakly or not at all. In rev-vdW-DF2, 7 differences between them of over 0.2 eV (0.61 on average) were 25% off, and 100% had the right sign. So rev-vdW-DF2 missed our pass mark (0.2 eV and 25%, with differences under 50% off and 85% right in sign). Trends between faces are barely tested. No measured case had a halogen, a precursor or a large ligand, or was on Mo or a compound.", "In all 26 whole reactions that were checked against tabulated enthalpies (of metal halides, carbonyls and RuO₄), all four methods put the way from the gaseous precursor to the film too far uphill, by a mean 1.6 to 1.9 eV a molecule (47% to 57% of the mean size). Their spread doesn't show this error, and how it's shared among the steps is unknown.", "That check is of clean faces. Among spectators only two values were checked, water's binding among O on Ru and CO's barrier to burning among O on Rh (with 0.44 of a layer, against the measured 0.5), and the mean absolute error was 0.18 eV (20% of the mean size) in rev-vdW-DF2, 0.33 (37%) in r²SCAN+rVV10, 0.18 (21%) in optB88-vdW and 0.27 (30%) in RPBE. These are too few for a pass.", "A lower arrangement may exist. A fragment that is no step's reactant has seldom had such a start.", "Of 161 random states and tops on covered faces, a search twice as long from another seed found one lower by over 0.1 eV for 29 (18%), by 1.12 eV at most, and only a higher one for 25. It found one for 1 of the 2 that had none.", "In 14 random cases with no spin in the narrower cells, VASP's r²SCAN+rVV10 gave the saddles' heights over their two ends within 0.008 eV of this program's on average (1.0% of their mean size), and 0.04 eV at worst."], "search": "The learned potential PET-MAD relaxed 112 starts, and then 64 changes to the lowest. The starts brought the free molecule down onto the layer or into a hole in it, or took its poses from the clean face, so a lower form may lie behind a barrier. One more lay on top of the layer, with its bonds held until DFT took over. Some were set aside, as it broke up (4 starts). Another learned potential relaxed the lowest again. DFT relaxed 5 of the proposed structures.", "reaction": "AlH3(N(CH3)3)(g) → AlH3(N(CH3)3)*", "its_energy_eV": {"covered": {"rev-vdW-DF2": -1.26, "r²SCAN+rVV10": -1.27, "optB88-vdW": -1.4, "RPBE": -0.02, "range": "1.38 eV, 140% of their mean size (0.14 eV without RPBE)", "signs": "too near zero to tell"}, "clean": {"rev-vdW-DF2": -1.5, "r²SCAN+rVV10": -1.63, "optB88-vdW": -1.5, "RPBE": -0.69}}, "rise_from_the_clean_face_eV": {"rev-vdW-DF2": 0.24, "r²SCAN+rVV10": 0.35, "optB88-vdW": 0.1, "RPBE": 0.68, "range": "0.58 eV, 169% of their mean size (0.25 eV without RPBE)", "signs": "agree"}, "entrance": "PET-MAD pressed the molecule through the layer onto the slab and lifted it off in several ways, and DFT relaxed only the highest point of the lowest one or two, with the height of its centre held and springs that keep its bonds from stretching far, which can raise it. A point whose layer then moved by over 0.8 Å is passed over, so the easiest way in may be lower. It lay 3.3 Å from the slab, and at -0.45 eV against the free molecule in rev-vdW-DF2. So no clear barrier over the gas was seen, but the potential may hide one further in. The layer moved by up to 0.3 Å in that relaxation, so a point further in may lie higher.", "in_rev-vdW-DF2": {"bonded": "Al to 1 Sc; H to 1 Sc", "bonded_on_the_clean_face": "Al to 2 Al and 1 Sc; H to 1 Sc; H to 1 Al", "bonds_to_the_slab_Å": {"Al1–Sc(s)": [3.11], "H15–Sc(s)": [1.99]}, "own_bonds_Å": {"Al1–N6": 2.1, "C2–N6": 1.48, "N6–C7": 1.48, "N6–C11": 1.48, "Al1–H15": 1.66, "Al1–H16": 1.61, "Al1–H17": 1.61}, "bader_charge_e": -0.1, "bader_charges_e": {"Al1": 2.15, "C2": 0.29, "N6": -1.1, "C7": 0.29, "C11": 0.29}, "work_function_eV": {"the_layer_alone": 4.02, "with_it": 3.56}, "wavenumbers_cm-1": "50 63 71 80 107 137 222 244 254 263 282 296 361 420 425 472 553 618 664 730 817 997 998 1030 1043 1081 1083 1208 1238 1242 1385 1387 1424 1426 1438 1438 1451 1452 1465 1660 1806 1822 2918 2920 2926 3002 3003 3011 3036 3039 3043", "to_the_nearest_spectators_Å": ["H16–H(l) 2.14", "H17–H(l) 2.23", "H4–H(l) 2.35"], "structure_Å": "Al1 0.00 0.00 1.64; C2 -2.23 0.89 3.36; H3 -2.55 -0.16 3.35; H4 -2.60 1.40 2.47; H5 -2.64 1.39 4.26; N6 -0.75 0.94 3.37; C7 -0.23 0.22 4.55; H8 -0.59 0.69 5.48; H9 -0.56 -0.83 4.51; H10 0.87 0.24 4.53; C11 -0.29 2.34 3.39; H12 0.80 2.37 3.42; H13 -0.64 2.84 2.47; H14 -0.70 2.88 4.27; H15 -0.82 1.11 0.73; H16 1.54 0.23 2.04; H17 -0.63 -1.44 1.99; Sc(s) -0.68 0.93 -1.25; H(l) 2.61 2.01 1.50; H(l) -2.42 -2.69 1.56; H(l) -4.19 -0.11 1.62"}, "notes": ["Some of the clean face's values are from a cell of another width."], "doubts": ["Some of these results are doubtful; see the notes after them."], "notes_on_the_results": {"doubts": ["AlH3(N(CH3)3)*, with the layer, moves an atom of the slab by about 1.35 Å, so it doesn't simply lie on the face as that was cut.", "In rev-vdW-DF2 2 of 5 starts of AlH3(N(CH3)3)* on the clean face didn't stay as they were. The lowest of those became AlH2(N(CH3)3)* + H*, 0.21 eV below the given state, which may be short-lived.", "On PET-MAD 14 of 112 starts of AlH3(N(CH3)3)* on the clean face broke up, so it may split as it lands. Its state is only the lowest that stayed whole."]}, "run_times": ["a search for a fragment's layers with the learned potential PET-MAD (192 atoms): 4,096 s on 16 vCPUs (AMD EPYC).", "anneals by molecular dynamics, and relaxations with a learned potential, and not DFT (172 atoms): 144 s on one shared H100.", "relaxations with a learned potential, and not DFT, 2 runs (172 to 189 atoms): 4 s each on one shared H100.", "rev-vdW-DF2 relaxation of a slab in our DFT code, 10 runs (172 to 189 atoms): 231 to 942 s each on 16 vCPUs (AMD EPYC, Intel Xeon).", "rev-vdW-DF2 single point on a slab in our DFT code, with a search for lower electronic states, 6 runs (172 to 189 atoms): 71 to 315 s each on 16 vCPUs (AMD EPYC, Intel Xeon).", "a search for a fragment's poses with the learned potential PET-MAD (129 atoms): 1,600 s on 16 vCPUs (AMD EPYC).", "a search for a fragment's poses among spectators with the learned potential PET-MAD (189 atoms): 3,127 s on 16 vCPUs (Intel Xeon).", "r²SCAN+rVV10 single point on a slab in our DFT code, with a search for lower electronic states, 3 runs (172 to 189 atoms): 258 to 468 s each on 16 vCPUs (Intel Xeon).", "optB88-vdW single point on a slab in our DFT code, with a search for lower electronic states, 3 runs (172 to 189 atoms): 72 to 161 s each on 16 vCPUs (AMD EPYC, Intel Xeon).", "RPBE single point on a slab in our DFT code, with a search for lower electronic states, 3 runs (172 to 189 atoms): 53 to 158 s each on 16 vCPUs (AMD EPYC, Intel Xeon).", "rev-vdW-DF2 force constants of an adsorbate by finite differences in our DFT code, 3 runs (189 atoms): 975 to 2,189 s each on 16 vCPUs (AMD EPYC, Intel Xeon).", "rev-vdW-DF2 relaxation with a molecule's height held in our DFT code, with the learned potential PET-MAD choosing the steps, 2 runs (189 atoms): 160 to 582 s each on 16 vCPUs (AMD EPYC)."]}